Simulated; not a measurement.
{"formula": "TiRuO4", "space_group": "Cmmm", "property": "phonon-limited electrical resistivity", "method": {"name": "An attempt at harmonic phonons and their coupling to each spin's electrons by linear response in PBEsol, without spin–orbit coupling", "program": "dft", "known_error": "It leaves out magnons and disorder of the spins, and in our tests it gave 0.24 to 0.79 times the measured resistivities of seven magnets that are ordered at 300 K, and Fe's current a polarisation of 21%, against 77% measured in a film (arXiv:2412.20531)."}, "notes": ["It's in PBEsol since we don't run r²SCAN's linear response on magnets.", "The remaining notes are on the crystal's structure and ground state.", "Without a U, r²SCAN can turn an insulating oxide or halide with moments into a metal.", "r²SCAN can give a metal moments that are too large, or that the real one lacks, and can choose the wrong order."], "caution": "The crystal's structure or ground state is in some doubt; see the notes after the results.", "structure": {"cell": {"a": 6.427, "b": 6.457, "c": 3.051}, "sites": [["Ti", "2a", 0, 0, 0], ["Ru", "2c", 0.5, 0, 0.5], ["O", "4h", 0.1941, 0, 0.5], ["O", "4i", 0, 0.3041, 0]], "relaxed_in": "r²SCAN", "starting_structure": "a calculated one from the Alexandria database"}, "values": {"resistivity_300K_microohm_cm": null}, "ground_state": {"method": "r²SCAN", "program": "dft", "energy_above_hull_meV_per_atom": 62, "magnetic_order": "antiferromagnetic"}, "notes_on_the_results": {"notes": ["No value is given. In PBEsol it has an imaginary harmonic phonon, of 12.4i meV at Γ, as folded into the magnetic cell's zone. In this magnetic order the crystal may distort, or be held by its atoms' own motion, or the functional may be wrong. In that phonon, Ti has 49% of the atoms' mean square displacement and O 49%. That displacement is 100% along c. Of the mean square motion between Ti and its nearest neighbours (O), 45% is along the bonds and the rest across them. The run stops at the first phonon past about 2.5i meV, so any that it hadn't reached may be more strongly imaginary. For the linear response, the crystal was first relaxed again in PBEsol, where its volume is 1.1% smaller. The moments within its atoms' spheres are 34% below the ground state's.", "The remaining notes are on the crystal's structure and ground state.", "Against the structure on which the magnetic orders were first compared, the lowest one's relaxation strains the crystal by up to 3.0%.", "The ground state leaves out spin–orbit coupling, which is strong on Ru, and can change or remove the moments, and with them the order and any gap."]}, "run_times": {"this_property": ["PBEsol single point (12 atoms, 72 k-points, spin-polarised): 9 s on 4 vCPUs (AMD EPYC).", "PBEsol single point (12 atoms, 720 k-points, spin-polarised): 11 s on 16 vCPUs (AMD EPYC).", "PBEsol relaxation (12 atoms, 300 k-points, spin-polarised, 6 steps): 12 s on 16 vCPUs (AMD EPYC).", "PBEsol DFPT electron–phonon coupling with its ground state and Boltzmann resistivity, stopped early after an imaginary phonon (12 atoms, 432 k-points, 16-point q-mesh, spin-polarised): 4.4 min on 60 vCPUs (Intel Xeon).", "Together these used 4.5 vCPU-hours."]}}